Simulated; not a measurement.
{"formula": "Pd2Au3Sn2", "space_group": "C2/m", "property": "electric field gradients and quadrupole couplings", "method": {"name": "r²SCAN", "program": "our DFT code", "known_error": "These runs use's own PAW data, which differ from the ground state's."}, "notes": ["The gradients are for atoms at rest. Vzz is the tensor's principal value of largest size. A coupling is the size of eQVzz/h, for the isotope's tabulated quadrupole moment Q (Stone, IAEA, INDC(NDS)-0833, 2021). A site's number counts its element's sites in the structure's order.", "Spin–orbit coupling is left out, which can move the gradients at and beside Au and Sn. In our tests it moved some heavy elements' by next to nothing, and Bi's in Bi₂Se₃ by over half."], "caution": "Some of these results are doubtful; see the notes after them.", "values": {"sites": {"Pd": {"Vzz_1e21_V_per_m2": 2.24, "asymmetry": 0.1, "isotope": "105Pd", "quadrupole_coupling_size_MHz": 35.7, "highest_NQR_line_MHz": 10.7}, "Au1": {"Vzz_1e21_V_per_m2": 14.6, "asymmetry": 0.52, "Vzz_axis": "at 72° to its shortest bond (to Pd)", "isotope": "197Au", "quadrupole_coupling_size_MHz": 193, "highest_NQR_line_MHz": 101}, "Au2": {"Vzz_1e21_V_per_m2": -7.27, "asymmetry": 0.45, "Vzz_axis": "towards a neighbouring Au", "isotope": "197Au", "quadrupole_coupling_size_MHz": 96.2, "highest_NQR_line_MHz": 49.7}, "Sn": {"Vzz_1e21_V_per_m2": 7.8, "asymmetry": 0.76}}}, "structure": {"cell": {"a": 9.712, "b": 4.084, "c": 6.512, "beta": 98.51}, "sites": [["Pd", "4i", 0.4014, 0, 0.2499], ["Au", "2a", 0, 0, 0], ["Au", "4i", 0.1262, 0, 0.4342], ["Sn", "4i", 0.2982, 0, 0.8238]], "relaxed_in": "r²SCAN", "starting_structure": "a calculated one from the Alexandria database"}, "ground_state": {"method": "r²SCAN", "program": "our DFT code", "energy_above_hull_meV_per_atom": 103, "magnetic_order": "none"}, "notes_on_the_results": {"notes": ["By Löwdin's projections in our DFT code, Au1's d orbitals hold 9.70 electrons, and dxy + dx²−y² − (dxz + dyz)/2 − dz² is 0.00, with z along the axis of Vzz; Au2's d orbitals hold 9.69 electrons, and dxy + dx²−y² − (dxz + dyz)/2 − dz² is −0.01, with z along the axis of Vzz. These counts move charge from anions to cations, so they compare only between sites with like neighbours, and to about 0.03 electron. A positive imbalance makes Vzz more positive, but uneven p orbitals, which aren't counted, often outweigh it.", "The gradient at Pd is what is left of large parts that cancel. In our repeats of gradients over 0.3 × 10²¹ V/m² that passed our other checks, our DFT code's and VASP's sizes differed by over a quarter at 3 of 36 sites of Pd.", "The gradient at Au1 and Au2 is less sure than the known error says. Those of linear gold(I) were 11 to 38% too small, and those of square-planar gold(III) up to 1.9 mm/s off, most of all where the measured one is near zero.", "At Pd and Sn, a coarser mesh of k-points may change the gradient by up to a quarter, or by 0.04 × 10²¹ V/m² where it is small."]}, "run_times": {"this_property": ["Our DFT code, r²SCAN single point with electric field gradients (7 atoms, 3,200 k-points): 97 s on 16 vCPUs (Intel Xeon).", "Our DFT code, r²SCAN single point with electric field gradients on a coarser k-mesh as a check (7 atoms, 1,600 k-points): 3.0 min on 4 vCPUs (Intel Xeon).", "Our DFT code, r²SCAN single point (7 atoms, 768 k-points): 17 s on 16 vCPUs (Intel Xeon).", "Together these used 43 vCPU-minutes."]}}